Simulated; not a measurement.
{"formula": "Y2Mn4Co3C3", "space_group": "C2/c", "property": "electric field gradients and quadrupole couplings", "method": {"name": "r²SCAN", "program": "dft", "known_error": "In our tests on 74 crystals, none a known magnet or with a U, 83 quadrupole couplings lay typically 10% from the measured ones, but small ones can be far off, and in four salts with nearly degenerate d orbitals Fe's Mössbauer splittings were mostly 1.6 to 3 times too large."}, "notes": ["The gradients are for atoms at rest. Vzz is the tensor's principal value of largest size. A coupling is the size of eQVzz/h, for the isotope's tabulated quadrupole moment Q (Stone, IAEA, INDC(NDS)-0833, 2021). A site's number counts its element's sites in the structure's order.", "The gradients are those of the magnetic state, whose order, uneven filling of the orbitals or slight distortion can give a site a gradient or an asymmetry that the structure's symmetry forbids. Where it makes a site's atoms differ, the largest is given. An NQR line leaves out the hyperfine field of that order, which would split it.", "The remaining notes are on the crystal's structure and ground state.", "r²SCAN puts the magnetic metals Cr, Fe and Co too low in energy beside many of their compounds, so one that has been made can seem unstable, most of all where that element is among its competing phases.", "r²SCAN can give a metal moments that are too large, or that the real one lacks, and can choose the wrong order."], "structure": {"cell": {"a": 8.951, "b": 5.184, "c": 13.199, "beta": 102.51}, "sites": [["Y", "8f", 0.0412, 0.0809, 0.876], ["Mn", "8f", 0.1084, 0.4051, 0.0777], ["Mn", "8f", 0.2309, 0.4224, 0.4223], ["Co", "4e", 0, 0.4217, 0.25], ["Co", "8f", 0.2525, 0.3346, 0.7486], ["C", "4c", 0.25, 0.25, 0], ["C", "8f", 0.0916, 0.274, 0.5001]], "relaxed_in": "r²SCAN", "starting_structure": "a calculated one from the Open Quantum Materials Database"}, "values": {"sites": {"Y": {"Vzz_1e21_V_per_m2": 5.62, "asymmetry": 0.51}, "Mn1": {"Vzz_1e21_V_per_m2": -1.79, "asymmetry": 0.77, "isotope": "55Mn", "quadrupole_coupling_size_MHz": 14.3, "highest_NQR_line_MHz": 3.92}, "Mn2": {"Vzz_1e21_V_per_m2": -1.94, "asymmetry": 0.79, "isotope": "55Mn", "quadrupole_coupling_size_MHz": 15.4, "highest_NQR_line_MHz": 4.23}, "Co1": {"Vzz_1e21_V_per_m2": 3.5, "asymmetry": 0.53, "Vzz_axis": "along b", "isotope": "59Co", "quadrupole_coupling_size_MHz": 35.5, "highest_NQR_line_MHz": 7.39}, "Co2": {"Vzz_1e21_V_per_m2": 3.84, "asymmetry": 0.38, "Vzz_axis": "at 57° to its shortest bond (to Co)", "isotope": "59Co", "quadrupole_coupling_size_MHz": 39.0, "highest_NQR_line_MHz": 8.23}, "C1": {"Vzz_1e21_V_per_m2": -0.82, "asymmetry": 0.54}, "C2": {"Vzz_1e21_V_per_m2": 0.67, "asymmetry": 0.37}}}, "ground_state": {"method": "r²SCAN", "program": "dft", "energy_above_hull_meV_per_atom": 190, "magnetic_order": "antiferromagnetic"}, "notes_on_the_results": {"notes": ["By Löwdin's projections, Co1's d orbitals hold 7.71 electrons, and dxy + dx²−y² − (dxz + dyz)/2 − dz² is −0.05, with z along the axis of Vzz; Co2's d orbitals hold 7.71 electrons, and dxy + dx²−y² − (dxz + dyz)/2 − dz² is −0.04, with z along the axis of Vzz. These counts move charge from anions to cations, so they compare only between sites with like neighbours, and to about 0.03 electron. A positive imbalance makes Vzz more positive, but uneven p orbitals, which aren't counted, often outweigh it.", "At Y, Mn1, Mn2, C1 and C2, a coarser mesh of k-points may change the gradient by up to a quarter, or by 0.04 × 10²¹ V/m² where it is small."]}, "run_times": {"this_property": ["r²SCAN single point with electric field gradients, 2 runs (24 atoms, spin-polarised): 7.8 min (297 k-points) and 14 min (676 k-points) on 16 vCPUs (Intel Xeon).", "r²SCAN single point (24 atoms, 297 k-points, spin-polarised): 6.6 min on 16 vCPUs (Intel Xeon).", "Together these used 7.5 vCPU-hours."]}}